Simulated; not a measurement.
{"material": "amorphous Si₆₀Ca₄₀ oxide", "nominal_atomic_percent": {"Ca": 15.38, "O": 61.54, "Si": 23.08}, "how_its_cells_were_made": "The learned potential PET-MAD-S 1.6 cooled 6 melts of about 100 atoms (starting temperature 3500 to 4300 K) at 76 to 94 K/ps, with its pressure corrected to DFT's, to 45% of their starting temperature, and then to 300 K in a few ps. VASP, in r²SCAN+rVV10 without spin, then relaxed each glass's atoms and volume at 0 K. Springs kept the hot anions from pairing. So fast a quench leaves more disorder than a real glass has, and the composition may really crystallise or unmix.", "cells": 6, "density": {"method": "The volume that VASP's r²SCAN+rVV10 gave after the learned potential's quench.", "known_error": "It was 4% from the measured density (root mean square) in 45 oxide glasses and dense films.", "g_per_cm3": 2.75}, "thermal_conductivity": {"method": "Calculated by the harmonic theory of Allen and Feldman, in r²SCAN+rVV10 without spin, by our plane-wave PAW DFT code. That relaxed each cell's atoms again at its volume, to 0.003 eV/Å, and found its force constants by perturbation theory, at 500 eV and Γ. They were interpolated to 4×4×4 wavevectors, with the long-ranged forces of the Born charges. A mode's diffusivity sums its couplings to the others by the heat flux, and we gave that sum's delta function a Gaussian's standard deviation of 1.2 to 1.3 meV, which is four spacings of the lower half of the modes. The modes have Bose–Einstein statistics, and the structure is frozen at every temperature. Anharmonicity, the long free paths of sound waves, any electrons' heat and a film's interfaces are left out.", "known_error": "It usually reads low, and it failed its check on films. For about 55 bulk oxide glasses at room temperature, it gave a median 0.8 of the measured value, and 0.65 to 1.1 for eight in ten. About a quarter of those were measured as diffusivities, which we multiplied by our own heat capacities. For 19 oxide and nitride films the median was 0.8 too, but that range was 0.5 to 1.6, and it predicted the changes between one laboratory's films no better than assuming none. In–Zn and In–Ga–Zn oxides read 0.45 to 0.75, and no oxide of Hf or Zr could be checked. Other temperatures are nearly unchecked, and the cold values can be much lower still, as Si₃N₄'s was at 100 K.", "numerical_tests": "In tests on three to fourteen oxide cells each, other k-points, a higher cutoff or HSE06 moved the value at 300 K by under 2%. Twice the atoms moved Al₂O₃'s by 2%, and SiO₂'s by −1 ± 8%. VASP's force constants, with our own sum, agreed within 3% in two cells.", "cautions": ["Some of these results are doubtful; see the notes after them."], "at_300_k_w_per_m_k": 0.826, "its_standard_error_over_the_cells": 0.01, "by_cell_at_300_k_w_per_m_k": {"1": 0.847, "2": 0.82, "3": 0.854, "4": 0.829, "5": 0.758, "6": 0.847}, "thermal_diffusivity_at_300_k_mm2_per_s": 0.411, "by_temperature_w_per_m_k": {"100 K": 0.451, "150 K": 0.607, "200 K": 0.707, "250 K": 0.776, "300 K": 0.826, "400 K": 0.893, "500 K": 0.934, "600 K": 0.961}, "notes_on_the_results": {"cautions": ["In cell 1, some interpolated modes away from Γ are imaginary, and are left out."]}}, "minimum_thermal_conductivity": {"method": "Cahill and Pohl's formula, for comparison, with the speeds of sound from Voigt's averages of VASP's r²SCAN+rVV10 elastic constants. For those a learned potential proposed how the ions follow a strain.", "known_error": "For about 75 oxides and nitrides, the value at 300 K was a median 1.0 times the measured one, and 0.7 to 1.6 for eight in ten. Such cells' Young's moduli average about a fifth under the measured ones, so the speeds are probably a tenth low.", "longitudinal_and_transverse_speeds_km_per_s": [5.65, 3.11], "at_300_k_w_per_m_k": 1.0, "at_high_temperature_w_per_m_k": 1.2}, "thermodynamics": {"method": "Our harmonic sums over the same r²SCAN+rVV10 modes of our DFT code, at constant volume.", "known_error": "They weren't checked against measurements. They leave out anharmonicity, expansion, the glass transition and the configurational entropy.", "heat_capacity_j_per_g_k": {"100 K": 0.289, "150 K": 0.443, "200 K": 0.562, "250 K": 0.657, "300 K": 0.733, "400 K": 0.843, "500 K": 0.915, "600 K": 0.964}, "vibrational_entropy_at_300_k_j_per_k_and_mole_of_atoms": 16.6, "zero_point_energy_mev_per_atom": 89.1}, "vibrations": {"method": "Our sums over the same harmonic r²SCAN+rVV10 modes and Allen–Feldman diffusivities of our DFT code, with the cells pooled. A participation ratio is 1 where all atoms share a mode's energy equally.", "known_error": "They weren't checked against measurements. In four cells of various glasses, VASP's wavenumbers agreed within about 5 cm⁻¹ (root mean square). So small a cell describes the lowest band poorly, and overstates a localised mode's participation ratio.", "columns": ["per cent of the modes", "their mean diffusivity in mm²/s", "per cent of the conductivity at 300 K", "their mean participation ratio at Γ", "per cent of the infrared intensity at Γ, by the Born charges of every cell"], "by_wavenumber_per_cm": {"0 to 100": [6.5, 0.831, 19.7, 0.4, 0.8], "100 to 200": [15.9, 0.574, 32.2, 0.4, 3.1], "200 to 300": [15.6, 0.425, 21.8, 0.41, 6.8], "300 to 400": [13.1, 0.286, 11.0, 0.42, 6.6], "400 to 500": [12.0, 0.263, 8.0, 0.41, 11.5], "500 to 600": [6.9, 0.201, 3.0, 0.35, 4.9], "600 to 700": [4.0, 0.139, 1.0, 0.25, 2.9], "700 to 800": [4.8, 0.134, 0.9, 0.2, 4.5], "800 to 900": [2.7, 0.048, 0.1, 0.09, 7.9], "900 to 1000": [7.2, 0.136, 0.8, 0.16, 22.1], "1000 to 1100": [8.3, 0.204, 1.0, 0.19, 21.9], "1100 to 1200": [2.9, 0.222, 0.3, 0.1, 6.3], "1200 to 1300": [0.2, 0.104, 0.0, 0.02, 0.5]}}, "dielectric_response": {"method": "Perturbation theory in r²SCAN+rVV10 by our DFT code, on a shifted 2×2×2 mesh, with the ions' part from the harmonic modes at Γ. One soft mode can dominate that part in a cell, so these are medians over every cell.", "known_error": "These weren't themselves checked against measurements. In 356 oxide cells both constants were a median 2% above those of a method in VASP, whose static constant erred by about 25% against measured oxides. That one was 1.6 to 1.8 times too high for five of nine films with much La or Zr, and only 0.4 to 0.6 of the four highest measured constants, those of Nb₂O₅, SrTa₂O₆, LaLuO₃ and a bismuth borate.", "electronic_dielectric_constant": 2.61, "static_dielectric_constant": 8.17, "mean_born_charges_e": {"Ca": 2.36, "O": -1.75, "Si": 3.1}}, "run_times": ["r²SCAN+rVV10 relaxation, perturbation theory with a field and Allen–Feldman sums in our DFT code, 6 runs (99 to 101 atoms): 374 to 484 s each on 16 vCPUs (AMD EPYC)."]}